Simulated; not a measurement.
{"formula": "NiGa2O4", "space_group": "Imma", "property": "quasiparticle band gap", "method": {"name": "G₀W₀ from r²SCAN, without phonons or spin–orbit coupling, but for the values that name the coupling", "program": "VASP 6.6.1", "known_error": "In our tests on 16 magnetic insulators of 3d metals, G₀W₀ from r²SCAN missed the measured gap, mostly an optical one, by 0.35 eV on average and by 1.1 at worst, and was usually too narrow."}, "notes": ["The d orbitals of Ni are filled as in the ground state, but neither r²SCAN nor G₀W₀ has a U.", "Whether the gap is direct is judged in the zone of the magnetic cell, which is twice as large as the crystal's primitive cell and folds its bands.", "In our tests from r²SCAN on three crystals with straight Ni–O–Ni or Ni–F–Ni links, finding the basis's effect with parallel spins left the gap 0.2 to 0.35 eV too narrow.", "Excitations within a partly filled d shell can absorb light far below this gap.", "VASP gives the quasiparticle levels, in the ground state's magnetic order, and our own scripts extrapolate them in k-points and basis and interpolate them between k-points.", "The remaining notes are on the crystal's structure and ground state.", "r²SCAN+U can choose the wrong magnetic order, or give one to a crystal that really has none."], "caution": "Some of these results are doubtful; see the notes after them.", "values": {"band_gap_eV": 3.0, "gap_type": "indirect, but nearly direct", "least_direct_gap_eV": 3.02, "numerical_error_eV": 0.2, "band_gap_with_spin_orbit_eV": 3.0, "band_gap_in_r²SCAN_eV": 1.59, "quasiparticle_weight_at_valence_top": 0.74, "quasiparticle_weight_at_conduction_bottom": 0.83}, "measured": ["Measured on NiGa2O4 (alloy, Fd-3m): band gap 3.8 eV (film, spectroscopic ellipsometry)."], "structure": {"cell": {"a": 5.79, "b": 5.909, "c": 8.256}, "sites": [["Ni", "4c", 0.25, 0.25, 0.25], ["Ga", "4a", 0, 0, 0], ["Ga", "4e", 0, 0.25, 0.6328], ["O", "8h", 0, 0.0066, 0.2369], ["O", "8i", 0.2352, 0.25, 0.0005]], "relaxed_in": "r²SCAN+U (U = 2.4 eV on Ni)", "starting_structure": "a calculated one from the Materials Project"}, "ground_state": {"method": "r²SCAN+U", "program": "our DFT code", "energy_above_hull_meV_per_atom": 6, "band_gap_eV": 2.05, "magnetic_order": "antiferromagnetic"}, "notes_on_the_results": {"notes": ["Other k-points, in another valley or along a flat band, lie so near an edge in energy that whether the gap is direct is too close to tell.", "By their charge within the atoms' spheres, at the nearest k-points that were calculated, the states at the top are 48% O p and 42% Ni d, and those at the bottom 28% Ga s and 25% O s. At the k-points that were calculated, the lowest empty level with 35% or more of its charge in d orbitals lies 1.61 eV above the bottom. It has 45% in them, with most on Ni. In r²SCAN that margin is 1.09 eV. The bands are mixed, so counting d levels from another share moves G₀W₀'s margin, to 2.10 eV from 50%. In these runs r²SCAN's own gap is 1.59 eV, and these two states lie 1.65 eV apart in it. The electrons' permittivity ε∞, in the RPA on r²SCAN's orbitals, is 4.1 on the finest mesh. The quasiparticles' weights Z are 0.74 at the top and 0.83 at the bottom.", "Convergence: meshes of 2, 8 and 12 k-points, with the screening and the empty bands cut off at 100 eV, put the two edge states 2.98 eV apart. Extrapolating the mesh changes that by +0.01 eV, and extrapolating the basis by +0.01 eV. These steps are numerical, and only their sum is G₀W₀'s gap. The basis's effect was found on a coarse mesh, in the chemical cell with parallel spins, with cutoffs of up to 380 eV, and carried to these states by a fit on their orbitals. The gap's numerical error is about ±0.20 eV, mostly from the basis.", "With spin–orbit coupling and the spins along c, the gap is 3.00 eV and the lowest empty d level lies 1.61 eV above the bottom. The shifts are those of like states in self-consistent r²SCAN+U, at the edges' k-points and others near them in energy. That run has a U of 4 eV, starts from the collinear filling of the d orbitals, and tries no other.", "The remaining notes are on the crystal's structure and ground state.", "The crystal lies 6 meV per atom above another structure of this formula, one from OQMD in space group P4_122."]}, "run_times": {"this_property": ["Our DFT code, r²SCAN+U single point with band energies (28 atoms, 150 k-points, bands at 4 k-points, spin-polarised): 17 s on 16 vCPUs (AMD EPYC)."]}}